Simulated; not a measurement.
{"formula": "KLiO", "space_group": "Cmce", "property": "relaxed structure and formation energy", "method": {"name": "r²SCAN", "program": "dft", "known_error": "On oxides and halides in our tests, it missed measured formation enthalpies by 0.07 eV per atom and volumes by 1% on average. Its competing phases and elements may have used any of our builds. Put on one zero, their energies agreed within 0.13 meV per atom in nine of ten, but about one magnetic run in fifty ended in another state."}, "notes": ["A learned potential took the relaxation's first steps, and DFT finished it. No distortion of lower symmetry was looked for, except any that an order of spins or orbitals brings, so the crystal may be unstable against one.", "The hull is built from a list of measured and predicted phases of these elements, in the same method. Most of those were relaxed by a learned potential and then loosely by DFT, which in a few left the potential's cell as it was.", "The formation energy is relative to bcc K, bcc Li and O₂ molecules.", "The gap in r²SCAN is typically 20 to 30% too narrow, by our tests."], "structure": {"cell": {"a": 8.586, "b": 6.357, "c": 6.392}, "sites": [["K", "8d", 0.1771, 0, 0], ["Li", "8f", 0, 0.1249, 0.3739], ["O", "8f", 0, 0.1699, 0.6668]], "relaxed_in": "r²SCAN", "before_relaxation": {"source": "a calculated one from the Materials Project", "space_group": "Cmce", "cell": {"a": 8.573, "b": 6.367, "c": 6.397}, "sites": [["K", "8d", 0.1776, 0, 0], ["Li", "8f", 0, 0.1263, 0.374], ["O", "8f", 0, 0.1689, 0.6673]]}}, "values": {"formation_energy_eV_per_atom": -1.566, "energy_above_hull_meV_per_atom": 8, "cohesive_energy_eV_per_atom": 3.32, "band_gap_eV": 3.25, "gap_is_direct": true, "least_direct_gap_eV": 3.25, "density_g_per_cm3": 2.36, "volume_Å3_per_atom": 14.53, "magnetic_order": "none", "dimensions_of_bonding": 3, "is_polar": false, "nearest_neighbours_Å": {"Li–O": 1.86, "K–O": 2.8}, "neighbours": {"K": "6 O (2 at 2.80, 2 at 2.83 and 2 at 3.16 Å), 6 Li (4 at 2.94 and 2 at 2.99 Å) and 1 K at 3.04 Å", "Li": "3 O (1 at 1.86 and 2 at 1.89 Å) [LiO₃ trigonal plane]", "O": "3 Li (1 at 1.86 and 2 at 1.89 Å) and 6 K (2 at 2.80, 2 at 2.83 and 2 at 3.16 Å)"}, "shortest_distances_of_other_pairs_Å": {"Li–Li": 2.26}, "lowest_mixture_of_other_formulas": [{"formula": "K2O", "space_group": "Fm-3m", "share_of_atoms": 0.5, "formation_energy_eV_per_atom": -1.167, "structure_is_from": "the Materials Project"}, {"formula": "Li2O", "space_group": "Fm-3m", "share_of_atoms": 0.5, "formation_energy_eV_per_atom": -1.982, "structure_is_from": "the Materials Project"}], "energy_above_that_mixture_meV_per_atom": 8}, "notes_on_the_results": {"notes": ["Through its 3 O, Li shares an edge with 1 Li, and corners with 4 Li (Li–O–Li 142 to 144°). That count leaves out K.", "Another structure of this formula, one built by analogy with a form of RbLiO, in space group Pnma, lies 2 meV per atom above the crystal, which counts as a tie, and its volume is about 2% larger.", "The relaxed crystal is itself among the listed phases, one from the Materials Project, and the Materials Project or the COD lists a sample in its space group.", "No moments survive from a start with parallel spins.", "The band gap is direct, at Γ."]}, "run_times": {"relaxation_and_ground_state": ["r²SCAN single point, 2 runs (12 atoms): 10 s (192 k-points) and 14 s (60 k-points, spin-polarised) on 4 vCPUs (AMD EPYC).", "r²SCAN relaxation (12 atoms, 60 k-points, 5 steps): 13 s on 4 vCPUs (AMD EPYC).", "r²SCAN single point with band energies, 2 runs (12 atoms, 60 k-points): 8 s (bands at 20 k-points) and 13 s (bands at 76 k-points) on 4 vCPUs (AMD EPYC).", "Together these used 3.9 vCPU-minutes."]}}